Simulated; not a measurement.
{"material": "amorphous SiO₂/largely crystalline HfO₂ with an oxide layer of 75% In and 25% Ca", "family": "dipole layers between amorphous silica and largely crystalline hafnia", "design": {"dopant": "Ca", "codopant": "In", "share": 75}, "added_cations_1e14_per_cm2": {"Ca": 1.81, "In": 5.44}, "method": "Learned potentials made this structure. NEP89 quenched the two films, and PET-MAD relaxed them, and then, with every mass set to 25 u, melted the middle of the stack at 5000 K, held it at 3200 K for 4.5 ps, cooled it to 1400 K in 9 ps and then to 100 K, and relaxed it. r²SCAN at 500 eV (PAW, Γ point, dipole correction) then relaxed it for up to 12 steps, towards 0.12 eV/Å. Atoms tagged 0 stayed where the potentials put them, and those tagged 2 moved as one body. The undoped stacks' and crystalline oxides' values were calculated beforehand in the DFT code, with the same PAW files. A threshold shift is the vacuum step of a blank, which is the same stack with a layer of HfO₂, less this stack's.", "check_against_measurements": "This method missed its check: for six elements, differences between mean shifts were 0.32 V off, where 0.25 was allowed and predicting no change gives 0.44. That supports a large change's direction, and not its size. The other quantities are unchecked. No measured shift was compared for Ca. No measured shift was compared for In.", "limits": "There is no silicon channel, gate metal or fixed charge, and the layer was put at the interface by hand. The potentials have no explicit long-range electrostatics. PET-MAD's energies favour large dipoles more than r²SCAN's do, so it probably exaggerates differences between layers. The slab's free faces can set its gap. The melt's height is fixed by an assumed volume for each oxide, which the added thickness mostly repeats.", "note": "This is one small glass. Its step scatters from glass to glass by 0.6 to 1.2 V, depending on the layer, so only the mean of many is a prediction. A state's shares are as the DFT code divides it among the atoms, and another division would give other shares.", "zero_of_the_shifts": "The blank only adds HfO₂ to HfO₂, which should shift nothing, yet its vacuum step lies 0.26 ± 0.05 V from that of the stack with no layer, for an unknown cause. So the zero of these shifts is unsure by about that much, and those from the blank were mostly more negative than the measured ones.", "threshold_shift_of_all_cells_V": {"mean": -0.485, "standard_error": 0.079, "cells": 127, "mean_from_the_stack_with_no_layer": -0.219}, "r2SCAN": {"vacuum_step_hafnia_less_silica_eV": -0.856, "slab_gap_eV": 2.97, "highest_filled_state_shares": {"O": 0.95, "Si": 0.01, "Hf": 0.0, "In": 0.04, "Ca": 0.0}, "lowest_empty_state_shares": {"O": 0.51, "Si": 0.03, "Hf": 0.05, "In": 0.41, "Ca": 0.01}, "threshold_shift_V": -0.985, "largest_force_left_eV_per_angstrom": 0.112, "dopants": {"Ca": {"effective_coordination_number": 4.98, "oxygen_bond_angstrom": 2.371, "share_of_its_oxygens_on_Si": 0.6, "share_of_its_oxygens_on_Hf": 0.6}, "In": {"effective_coordination_number": 4.28, "oxygen_bond_angstrom": 2.105, "share_of_its_oxygens_on_Si": 0.61, "share_of_its_oxygens_on_Hf": 0.43}}, "Si_O_Si_bridges": 40, "oxygens_on_one_Si": 16, "O_O_bonds": 0}, "structure_from_the_learned_potentials": {"cell_angstrom": [10.5, 10.5, 29.0], "elements": "O Si O Si O O Si Si O Si O Si O O O O Si O O O O Si Si O O O Si O O O O O Si O O O O Si O O O O Si O O Si Si Si O O O Si O O Si O O O O O O Si Si O O O O O Si Si Si Si O Hf O O Hf O O O Hf Hf O O O Hf O Hf O Hf O O Hf O O O O Hf O O O O O Hf Hf O O Hf Hf O O Hf Hf O Hf O O Hf O O O O O O O O Hf O Hf O Hf O O O O O O Hf O O O Hf Hf Hf O In O O O In In O O O In O O O In Ca O Ca In", "tags": "0011100001111100010101111001100101010111011010111111001101100000000000111122222221121211112122221211111121212222222221211112222111221212111121111111111111111111111", "positions_angstrom": [[10.264, 2.8, 5.401], [2.263, 7.018, 6.946], [1.819, 6.22, 10.94], [5.618, 6.779, 13.433], [3.722, 8.009, 10.933], [3.798, 2.827, 8.19], [10.419, 5.594, 7.441], [8.931, 3.667, 5.91], [3.517, 6.931, 5.942], [3.558, 8.638, 12.492], [5.959, 2.13, 9.609], [4.367, 2.71, 9.676], [7.731, 4.451, 11.822], [5.618, 10.49, 10.933], [2.628, 7.058, 8.526], [5.298, 7.05, 7.766], [6.586, 6.3, 8.359], [4.658, 5.455, 13.176], [7.691, 7.498, 8.424], [8.859, 6.527, 10.605], [1.378, 5.684, 6.762], [9.693, 4.25, 15.597], [5.247, 6.788, 16.428], [9.166, 2.583, 9.919], [10.445, 0.455, 10.705], [4.754, 1.205, 6.249], [3.985, 2.627, 6.586], [7.919, 0.407, 9.66], [8.434, 3.305, 16.127], [5.816, 10.239, 8.22], [1.142, 0.468, 6.031], [2.336, 8.06, 13.316], [9.658, 3.0, 8.471], [3.508, 10.273, 12.492], [2.437, 2.69, 6.038], [2.309, 2.95, 14.426], [10.167, 6.987, 8.218], [7.463, 5.888, 11.201], [1.543, 3.649, 12.068], [4.917, 8.213, 13.236], [7.506, 3.908, 5.124], [1.326, 8.614, 10.543], [6.331, 0.475, 9.556], [3.308, 9.922, 7.341], [8.264, 1.398, 12.079], [5.055, 7.336, 6.179], [0.331, 9.661, 9.835], [9.041, 7.447, 9.278], [6.466, 5.813, 9.895], [6.847, 6.796, 12.384], [9.426, 8.917, 9.7], [1.209, 3.86, 13.624], [1.452, 8.335, 6.438], [1.031, 9.946, 8.438], [2.427, 7.482, 10.099], [3.587, 1.56, 10.522], [5.306, 8.948, 5.956], [10.18, 3.616, 14.138], [4.46, 4.074, 10.475], [5.923, 6.235, 5.314], [10.247, 4.506, 8.623], [1.723, 9.815, 7.016], [6.281, 4.722, 5.885], [6.855, 5.044, 7.374], [4.933, 3.802, 5.957], [8.547, 2.899, 7.293], [9.44, 5.187, 6.22], [0.447, 2.175, 7.886], [0.943, 2.064, 6.317], [4.836, 10.209, 6.914], [4.427, 0.825, 11.724], [8.98, 1.154, 10.683], [0.682, 2.581, 20.208], [0.611, 9.421, 17.825], [0.652, 6.282, 23.813], [0.647, 8.724, 23.874], [9.402, 2.336, 23.452], [2.398, 6.331, 21.854], [4.148, 6.281, 23.811], [2.399, 1.084, 21.87], [2.398, 7.577, 23.443], [3.992, 3.835, 18.029], [4.376, 5.381, 16.381], [9.399, 9.056, 22.061], [5.928, 4.481, 18.354], [5.901, 2.336, 23.452], [4.033, 10.382, 20.181], [6.042, 1.12, 19.577], [4.095, 7.952, 16.66], [2.568, 6.476, 19.765], [5.896, 6.335, 21.854], [2.472, 0.035, 17.996], [0.651, 4.918, 22.336], [2.399, 3.802, 22.055], [7.65, 8.724, 23.876], [0.65, 3.48, 23.871], [7.658, 2.43, 20.06], [9.399, 7.58, 23.445], [9.601, 2.543, 18.282], [2.019, 8.11, 18.742], [7.63, 5.096, 20.205], [5.093, 1.996, 12.683], [4.362, 2.314, 19.424], [9.21, 6.466, 19.765], [4.149, 10.17, 22.352], [9.31, 10.472, 18.308], [9.402, 6.332, 21.857], [0.583, 3.973, 18.645], [7.651, 10.172, 22.355], [5.901, 3.806, 22.057], [7.651, 1.038, 23.829], [2.4, 2.333, 23.452], [0.649, 10.17, 22.353], [9.403, 3.802, 22.053], [7.653, 4.918, 22.334], [0.653, 1.036, 23.829], [4.148, 8.722, 23.873], [9.503, 1.29, 19.863], [4.151, 1.036, 23.828], [7.685, 10.344, 20.188], [4.121, 5.116, 20.16], [7.467, 7.591, 19.842], [0.717, 10.479, 20.118], [5.901, 9.06, 22.065], [7.653, 3.481, 23.867], [5.9, 1.088, 21.87], [5.899, 7.578, 23.443], [6.297, 7.032, 17.664], [7.75, 9.051, 18.424], [0.555, 3.951, 16.517], [4.149, 4.918, 22.336], [2.398, 9.056, 22.062], [6.97, 1.762, 17.766], [9.4, 1.082, 21.871], [9.68, 8.027, 18.64], [7.648, 6.283, 23.807], [0.348, 0.649, 16.346], [2.418, 1.279, 19.74], [0.649, 5.509, 20.159], [5.843, 9.898, 18.34], [4.149, 3.479, 23.868], [7.76, 3.602, 18.402], [3.943, 9.123, 18.41], [5.93, 6.201, 19.613], [2.142, 2.684, 18.241], [6.783, 2.752, 11.754], [3.975, 2.615, 16.497], [8.184, 9.308, 16.383], [2.346, 5.24, 18.176], [3.152, 4.878, 11.798], [0.699, 7.004, 12.702], [9.554, 7.885, 13.309], [0.649, 8.245, 16.265], [6.083, 6.785, 15.004], [8.789, 1.175, 16.583], [9.305, 5.066, 18.342], [9.36, 5.803, 15.562], [4.35, 7.575, 19.647], [1.886, 2.012, 16.22], [2.128, 6.546, 16.006], [1.591, 5.457, 13.922], [4.529, 3.59, 14.651], [9.274, 7.863, 15.308]]}, "structure_after_r2SCAN": {"cell_angstrom": [10.5, 10.5, 29.0], "elements": "O Si O Si O O Si Si O Si O Si O O O O Si O O O O Si Si O O O Si O O O O O Si O O O O Si O O O O Si O O Si Si Si O O O Si O O Si O O O O O O Si Si O O O O O Si Si Si Si O Hf O O Hf O O O Hf Hf O O O Hf O Hf O Hf O O Hf O O O O Hf O O O O O Hf Hf O O Hf Hf O O Hf Hf O Hf O O Hf O O O O O O O O Hf O Hf O Hf O O O O O O Hf O O O Hf Hf Hf O In O O O In In O O O In O O O In Ca O Ca In", "tags": "0011100001111100010101111001100101010111011010111111001101100000000000111122222221121211112122221211111121212222222221211112222111221212111121111111111111111111111", "positions_angstrom": [[10.264, 2.8, 5.401], [2.263, 7.018, 6.946], [1.788, 6.075, 10.878], [5.569, 6.43, 13.409], [3.788, 7.72, 10.986], [3.798, 2.827, 8.19], [10.419, 5.594, 7.441], [8.931, 3.667, 5.91], [3.517, 6.931, 5.942], [3.559, 8.36, 12.527], [6.006, 2.013, 9.578], [4.395, 2.529, 9.65], [7.738, 4.351, 11.777], [5.738, 10.294, 10.882], [2.628, 7.058, 8.526], [5.298, 7.05, 7.766], [6.586, 6.3, 8.359], [4.619, 5.121, 13.111], [7.691, 7.498, 8.424], [8.826, 6.423, 10.557], [1.378, 5.684, 6.762], [9.681, 3.413, 15.459], [5.335, 6.007, 16.318], [9.176, 2.546, 9.906], [10.477, 0.417, 10.714], [4.754, 1.205, 6.249], [3.985, 2.627, 6.586], [8.017, 0.324, 9.565], [8.494, 2.371, 15.956], [5.816, 10.239, 8.22], [1.142, 0.468, 6.031], [2.219, 7.871, 13.214], [9.658, 3.0, 8.471], [3.623, 9.992, 12.442], [2.437, 2.69, 6.038], [2.289, 2.389, 14.215], [10.167, 6.987, 8.218], [7.444, 5.788, 11.164], [1.565, 3.312, 11.873], [4.793, 7.845, 13.428], [7.506, 3.908, 5.124], [1.481, 8.614, 10.517], [6.428, 0.381, 9.54], [3.308, 9.922, 7.341], [8.195, 1.322, 11.992], [5.055, 7.336, 6.179], [0.403, 9.614, 9.865], [9.041, 7.409, 9.294], [6.441, 5.738, 9.859], [6.725, 6.66, 12.308], [9.515, 8.812, 9.834], [1.225, 3.361, 13.446], [1.452, 8.335, 6.438], [1.031, 9.946, 8.438], [2.45, 7.372, 10.119], [3.667, 1.289, 10.42], [5.306, 8.948, 5.956], [10.208, 3.028, 13.933], [4.527, 3.825, 10.556], [5.923, 6.235, 5.314], [10.247, 4.506, 8.623], [1.723, 9.815, 7.016], [6.281, 4.722, 5.885], [6.855, 5.044, 7.374], [4.933, 3.802, 5.957], [8.547, 2.899, 7.293], [9.44, 5.187, 6.22], [0.447, 2.175, 7.886], [0.943, 2.064, 6.317], [4.836, 10.209, 6.914], [4.498, 0.56, 11.647], [9.005, 1.104, 10.648], [0.757, 1.622, 20.052], [0.676, 8.51, 17.682], [0.729, 5.307, 23.66], [0.724, 7.748, 23.722], [9.478, 1.36, 23.299], [2.474, 5.356, 21.702], [4.224, 5.305, 23.659], [2.475, 0.108, 21.718], [2.474, 6.602, 23.291], [4.069, 2.902, 17.864], [4.5, 4.594, 16.245], [9.475, 8.081, 21.909], [6.002, 3.564, 18.189], [5.977, 1.36, 23.299], [4.1, 9.45, 20.054], [6.108, 0.182, 19.442], [4.158, 7.13, 16.542], [2.641, 5.511, 19.622], [5.972, 5.36, 21.701], [2.533, -0.932, 17.897], [0.728, 3.943, 22.184], [2.475, 2.826, 21.902], [7.726, 7.748, 23.724], [0.726, 2.505, 23.718], [7.722, 1.485, 19.919], [9.475, 6.604, 23.292], [9.659, 1.605, 18.136], [2.081, 7.097, 18.515], [7.702, 4.137, 20.05], [5.119, 1.74, 12.609], [4.427, 1.362, 19.222], [9.285, 5.517, 19.62], [4.226, 9.195, 22.2], [9.385, 9.534, 18.153], [9.478, 5.356, 21.705], [0.644, 3.015, 18.494], [7.727, 9.196, 22.202], [5.977, 2.831, 21.904], [7.727, 0.063, 23.677], [2.476, 1.358, 23.3], [0.726, 9.195, 22.2], [9.479, 2.826, 21.9], [7.729, 3.942, 22.181], [0.729, 0.061, 23.676], [4.224, 7.747, 23.72], [9.563, 0.341, 19.714], [4.227, 0.061, 23.675], [7.77, 9.395, 20.039], [4.192, 4.156, 20.005], [7.546, 6.633, 19.733], [0.782, 9.512, 19.961], [5.977, 8.085, 21.912], [7.729, 2.505, 23.714], [5.976, 0.112, 21.718], [5.975, 6.603, 23.291], [6.383, 6.176, 17.562], [7.799, 8.107, 18.323], [0.564, 3.1, 16.354], [4.225, 3.942, 22.183], [2.475, 8.081, 21.909], [7.038, 0.826, 17.629], [9.476, 0.107, 21.719], [9.739, 7.092, 18.506], [7.724, 5.308, 23.655], [0.435, -0.205, 16.212], [2.471, 0.336, 19.578], [0.729, 4.542, 20.004], [5.902, 8.972, 18.238], [4.225, 2.504, 23.716], [7.824, 2.666, 18.256], [4.009, 8.2, 18.321], [6.005, 5.255, 19.484], [2.197, 1.73, 18.048], [6.715, 2.698, 11.686], [3.967, 1.835, 16.233], [8.144, 8.449, 16.285], [2.432, 4.281, 18.022], [3.093, 4.667, 11.732], [0.708, 6.61, 12.742], [9.414, 7.155, 13.288], [0.624, 7.349, 16.113], [6.172, 6.203, 14.913], [8.833, 0.231, 16.431], [9.373, 4.123, 18.204], [9.21, 4.929, 15.539], [4.407, 6.619, 19.518], [1.87, 1.263, 15.945], [2.185, 5.73, 16.073], [1.622, 4.958, 13.839], [4.473, 3.042, 14.483], [9.175, 6.959, 15.278]]}, "run_times": ["melt and quench of 2 cells with the learned potential PET-MAD, 64 runs (163 atoms): 2,152 to 5,158 s each on 4 vCPUs (AMD EPYC, Intel Xeon).", "r²SCAN relaxation, 127 runs (163 atoms): 127 to 1,056 s each on 16 vCPUs (AMD EPYC, Intel Xeon).", "HSE06 single point, 4 runs (163 atoms): 449 to 488 s each on 16 vCPUs (AMD EPYC)."]}